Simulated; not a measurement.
{"formula": "CaLa3N4", "space_group": "Pm-3m", "property": "band gap", "method": {"name": "HSE06, without phonons or spin–orbit coupling", "program": "dft", "known_error": "In our tests HSE06 and r²SCAN disagreed on which magnets are half-metals, as on Co₂MnSi and Co₂FeSi, and we have no test of one spin's gap against measurement."}, "notes": ["HSE06 exaggerates a metal's splitting of the spins, and can make a half-metal of one that really has no such gap, or no moments.", "The calculation keeps the crystal's symmetry, so it could miss a gap that needs orbitals or charges to order, or atoms to pair."], "caution": "The crystal's structure or ground state is in some doubt; see the notes after the results.", "structure": {"cell": {"a": 5.208}, "sites": [["Ca", "1a", 0, 0, 0], ["La", "3c", 0, 0.5, 0.5], ["N", "1b", 0.5, 0.5, 0.5], ["N", "3d", 0.5, 0, 0]], "relaxed_in": "r²SCAN", "starting_structure": "a calculated one from the Alexandria database"}, "values": {"band_gap_eV": 0.0, "gap_of_one_spin_eV": 1.29, "sizes_of_the_largest_moments_within_atomic_spheres_μB": {"N": 0.33}}, "ground_state": {"method": "r²SCAN", "program": "dft", "energy_above_hull_meV_per_atom": 72, "band_gap_eV": 0.0, "magnetic_order": "ferromagnetic", "kind_of_order_is_decided_in_this_method": false}, "notes_on_the_results": {"notes": ["It is a half-metal in HSE06: the majority spin has a gap of 1.29 eV, with the Fermi level about 0.2 eV above the gap's lower edge.", "In r²SCAN it isn't a half-metal.", "The remaining notes are on the crystal's structure and ground state.", "The magnetic order is undecided, since the lowest states are too close to rank with confidence. DFT often gives a metal weak moments that the real one lacks, so this one's may not be real."]}, "run_times": {"this_property": ["HSE06 single point with band energies (8 atoms, 5×5×5 k-mesh, bands at 5 k-points, spin-polarised): 22 s on 16 vCPUs (AMD EPYC)."]}}